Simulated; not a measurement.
{"material": "amorphous SiO₂/largely crystalline HfO₂ with an oxide layer of 75% Sn and 25% Ge", "family": "dipole layers between amorphous silica and largely crystalline hafnia", "design": {"dopant": "Sn", "codopant": "Ge", "share": 25}, "added_cations_1e14_per_cm2": {"Ge": 1.81, "Sn": 5.44}, "method": "Learned potentials made this structure. NEP89 quenched the two films, and PET-MAD relaxed them, and then, with every mass set to 25 u, melted the middle of the stack at 5000 K, held it at 3200 K for 4.5 ps, cooled it to 1400 K in 9 ps and then to 100 K, and relaxed it. r²SCAN at 500 eV (PAW, Γ point, dipole correction) then relaxed it for up to 12 steps, towards 0.12 eV/Å. Atoms tagged 0 stayed where the potentials put them, and those tagged 2 moved as one body. The undoped stacks' and crystalline oxides' values were calculated beforehand in the DFT code, with the same PAW files. A threshold shift is the vacuum step of a blank, which is the same stack with a layer of HfO₂, less this stack's.", "check_against_measurements": "This method missed its check: for six elements, differences between mean shifts were 0.32 V off, where 0.25 was allowed and predicting no change gives 0.44. That supports a large change's direction, and not its size. The other quantities are unchecked. No measured shift was compared for Ge. No measured shift was compared for Sn.", "limits": "There is no silicon channel, gate metal or fixed charge, and the layer was put at the interface by hand. The potentials have no explicit long-range electrostatics. PET-MAD's energies favour large dipoles more than r²SCAN's do, so it probably exaggerates differences between layers. The slab's free faces can set its gap. The melt's height is fixed by an assumed volume for each oxide, which the added thickness mostly repeats.", "note": "This is one small glass. Its step scatters from glass to glass by 0.6 to 1.2 V, depending on the layer, so only the mean of many is a prediction. A state's shares are as the DFT code divides it among the atoms, and another division would give other shares.", "zero_of_the_shifts": "The blank only adds HfO₂ to HfO₂, which should shift nothing, yet its vacuum step lies 0.26 ± 0.05 V from that of the stack with no layer, for an unknown cause. So the zero of these shifts is unsure by about that much, and those from the blank were mostly more negative than the measured ones.", "threshold_shift_of_all_cells_V": {"mean": 0.03, "standard_error": 0.074, "cells": 123, "mean_from_the_stack_with_no_layer": 0.295}, "r2SCAN": {"vacuum_step_hafnia_less_silica_eV": -0.382, "slab_gap_eV": 3.095, "highest_filled_state_shares": {"Si": 0.0, "O": 0.95, "Hf": 0.04, "Sn": 0.0, "Ge": 0.0}, "lowest_empty_state_shares": {"Si": 0.01, "O": 0.54, "Hf": 0.09, "Sn": 0.35, "Ge": 0.01}, "threshold_shift_V": -0.014, "largest_force_left_eV_per_angstrom": 0.111, "dopants": {"Ge": {"effective_coordination_number": 4.3, "oxygen_bond_angstrom": 1.796, "share_of_its_oxygens_on_Si": 0.44, "share_of_its_oxygens_on_Hf": 0.44}, "Sn": {"effective_coordination_number": 5.5, "oxygen_bond_angstrom": 2.04, "share_of_its_oxygens_on_Si": 0.14, "share_of_its_oxygens_on_Hf": 0.86}}, "Si_O_Si_bridges": 42, "oxygens_on_one_Si": 12, "O_O_bonds": 0}, "structure_from_the_learned_potentials": {"cell_angstrom": [10.5, 10.5, 30.0], "elements": "Si O O Si Si Si Si O O Si Si O Si O O O O O O Si O O Si O O O O Si O Si O Si O O O O O O Si O O O Si O Si O Si Si O Si O Si Si O O Si O O O O O O O Si O Si O O O O O O O O O O Hf O O O O O O Hf Hf O Hf Hf Hf Hf O Hf O O Hf Hf Hf O O O O O O Hf Hf O O O O O O O Hf O O Hf O O O O O Hf O Hf O O O O O O O Hf O Hf O Hf Hf O O O Hf O Hf Hf Sn O O O O Sn O O Sn O O Sn Ge O O Ge Sn O O O Sn O O O", "tags": "111001111100101010001101100110101000101010111000011100101001101101110101111211211211111112111211211121221121112122111221211122121221121121112211111111111111111111111111", "positions_angstrom": [[0.841, 3.081, 15.363], [4.029, 4.244, 10.616], [5.194, 0.473, 11.712], [3.596, 3.694, 6.48], [5.059, 10.08, 8.3], [7.403, 4.45, 11.954], [3.926, 7.107, 13.611], [10.118, 1.003, 11.902], [0.492, 4.422, 11.482], [2.615, 9.917, 13.135], [6.963, 6.134, 8.067], [6.933, 4.547, 8.358], [9.332, 10.316, 11.05], [4.485, 0.013, 5.09], [4.616, 6.801, 10.283], [4.47, 0.942, 7.604], [2.42, 3.478, 15.559], [0.477, 1.61, 7.747], [4.698, 9.013, 7.152], [1.615, 8.083, 6.939], [3.57, 5.939, 12.537], [10.253, 5.796, 9.224], [4.222, 6.594, 6.433], [8.85, 4.457, 18.648], [6.509, 3.526, 12.918], [10.227, 4.294, 7.089], [6.672, 10.283, 8.466], [6.452, 9.976, 11.975], [4.467, 5.183, 17.024], [5.058, 1.201, 6.087], [8.731, 4.79, 12.826], [3.952, 9.093, 5.688], [9.883, 10.454, 9.548], [4.401, 7.62, 5.152], [2.312, 8.982, 5.73], [0.42, 6.954, 6.866], [3.408, 8.521, 13.039], [8.428, 6.353, 7.365], [4.265, 3.11, 9.496], [5.656, 6.439, 7.175], [1.08, 9.667, 13.572], [4.059, 3.789, 8.028], [3.872, 0.449, 10.76], [3.435, 1.816, 10.009], [7.206, 3.244, 9.255], [4.502, 2.638, 5.636], [7.608, 0.792, 7.568], [0.862, 3.185, 7.564], [8.03, 2.126, 8.439], [6.157, 7.079, 10.685], [5.53, 7.202, 13.782], [0.928, 4.984, 9.99], [9.959, 5.845, 7.606], [2.048, 3.235, 6.464], [9.59, 8.834, 11.658], [10.395, 0.1, 8.001], [7.014, 7.113, 9.329], [1.39, 3.783, 8.991], [3.802, 5.15, 5.832], [4.236, 9.818, 9.64], [7.754, 0.168, 11.285], [8.996, 0.065, 7.138], [6.587, 9.714, 13.566], [3.588, 5.753, 10.937], [0.916, 9.347, 7.74], [10.326, 4.938, 12.843], [5.789, 2.59, 9.619], [6.272, 8.519, 11.329], [6.688, 1.162, 6.252], [2.134, 6.01, 10.28], [2.917, 7.122, 7.348], [6.694, 5.843, 11.576], [4.406, 2.921, 20.496], [9.065, 7.279, 20.997], [9.999, 2.28, 19.51], [6.876, 0.26, 24.91], [8.558, 0.514, 16.162], [7.641, 2.283, 16.581], [8.805, 6.037, 23.27], [0.395, 5.816, 19.753], [5.964, 7.46, 16.234], [10.07, 3.996, 22.529], [2.325, 4.55, 18.172], [10.398, 0.246, 18.974], [2.179, 6.868, 19.674], [7.06, 1.96, 20.28], [9.452, 5.987, 15.481], [0.36, 4.021, 18.558], [0.339, 2.326, 21.486], [5.403, 5.837, 23.78], [6.245, 6.162, 21.961], [5.736, 2.298, 21.937], [5.732, 0.201, 18.73], [3.716, 9.428, 23.738], [4.157, 3.776, 18.649], [10.447, 5.961, 21.929], [7.742, 7.615, 22.564], [1.547, 3.534, 20.328], [9.261, 10.073, 14.358], [7.436, 8.758, 18.676], [6.788, 4.838, 24.754], [7.125, 9.624, 15.991], [0.508, 7.538, 23.034], [5.636, 9.879, 23.72], [5.325, 7.109, 20.363], [6.57, 8.552, 21.081], [7.549, 2.703, 22.82], [1.833, 10.002, 18.267], [1.124, 0.585, 20.646], [3.61, 7.602, 21.34], [2.127, 2.5, 22.655], [6.62, 6.351, 18.982], [2.88, 0.572, 22.483], [6.201, 7.908, 23.89], [10.086, 8.509, 18.435], [7.186, 10.337, 20.107], [5.288, 2.333, 15.248], [6.521, 0.292, 22.103], [4.761, 4.124, 22.757], [0.09, 7.778, 15.466], [3.649, 6.568, 24.282], [3.045, 4.082, 21.67], [3.869, 0.254, 20.841], [3.669, 0.099, 18.885], [8.684, 9.294, 23.181], [10.028, 0.828, 22.625], [3.526, 1.957, 17.917], [9.04, 2.424, 24.86], [9.17, 10.029, 20.411], [1.976, 5.663, 22.248], [4.596, 1.314, 23.306], [8.668, 7.215, 18.951], [4.441, 8.411, 18.917], [8.318, 0.953, 23.741], [4.219, 10.19, 16.73], [10.407, 9.312, 21.915], [8.442, 4.08, 23.955], [10.393, 10.495, 16.793], [2.164, 7.239, 17.643], [7.539, 4.846, 15.508], [2.599, 7.696, 23.038], [1.594, 9.627, 22.786], [3.734, 1.439, 15.791], [2.549, 5.528, 16.381], [10.027, 8.377, 13.525], [3.848, 5.454, 20.037], [2.595, 0.021, 11.631], [8.28, 7.463, 14.304], [0.121, 6.445, 13.322], [7.838, 2.729, 18.588], [0.102, 4.202, 14.332], [0.888, 1.74, 14.44], [7.044, 3.045, 14.755], [1.156, 8.177, 20.614], [3.286, 0.434, 14.182], [5.803, 9.065, 17.465], [10.063, 0.965, 13.617], [3.101, 6.727, 14.937], [0.442, 5.372, 16.658], [6.708, 8.263, 14.62], [6.471, 5.609, 17.1], [8.697, 1.901, 14.412], [8.431, 6.584, 17.054], [6.153, 3.81, 18.18], [0.924, 8.713, 16.986], [8.409, 0.71, 18.29], [7.942, 3.685, 10.626], [0.148, 2.823, 16.798]]}, "structure_after_r2SCAN": {"cell_angstrom": [10.5, 10.5, 30.0], "elements": "Si O O Si Si Si Si O O Si Si O Si O O O O O O Si O O Si O O O O Si O Si O Si O O O O O O Si O O O Si O Si O Si Si O Si O Si Si O O Si O O O O O O O Si O Si O O O O O O O O O O Hf O O O O O O Hf Hf O Hf Hf Hf Hf O Hf O O Hf Hf Hf O O O O O O Hf Hf O O O O O O O Hf O O Hf O O O O O Hf O Hf O O O O O O O Hf O Hf O Hf Hf O O O Hf O Hf Hf Sn O O O O Sn O O Sn O O Sn Ge O O Ge Sn O O O Sn O O O", "tags": "111001111100101010001101100110101000101010111000011100101001101101110101111211211211111112111211211121221121112122111221211122121221121121112211111111111111111111111111", "positions_angstrom": [[0.887, 3.219, 15.389], [4.061, 4.308, 10.613], [5.257, 0.522, 11.67], [3.596, 3.694, 6.48], [5.059, 10.08, 8.3], [7.433, 4.507, 11.955], [4.028, 7.217, 13.608], [10.148, 1.098, 11.919], [0.538, 4.508, 11.509], [2.706, 10.039, 13.211], [6.963, 6.134, 8.067], [6.933, 4.547, 8.358], [9.395, 10.386, 11.07], [4.485, 0.013, 5.09], [4.647, 6.862, 10.216], [4.47, 0.942, 7.604], [2.469, 3.61, 15.563], [0.477, 1.61, 7.747], [4.698, 9.013, 7.152], [1.615, 8.083, 6.939], [3.626, 6.102, 12.488], [10.261, 5.801, 9.223], [4.222, 6.594, 6.433], [8.97, 4.636, 18.732], [6.567, 3.606, 12.965], [10.227, 4.294, 7.089], [6.672, 10.283, 8.466], [6.505, 10.02, 11.948], [4.554, 5.338, 17.038], [5.058, 1.201, 6.087], [8.768, 4.9, 12.788], [3.952, 9.093, 5.688], [9.931, 10.488, 9.561], [4.401, 7.62, 5.152], [2.312, 8.982, 5.73], [0.42, 6.954, 6.866], [3.581, 8.688, 13.128], [8.428, 6.353, 7.365], [4.277, 3.149, 9.51], [5.656, 6.439, 7.175], [1.195, 9.728, 13.666], [4.059, 3.789, 8.028], [3.904, 0.496, 10.766], [3.444, 1.862, 10.022], [7.214, 3.25, 9.263], [4.502, 2.638, 5.636], [7.608, 0.792, 7.568], [0.862, 3.185, 7.564], [8.03, 2.126, 8.439], [6.182, 7.121, 10.661], [5.632, 7.262, 13.817], [0.951, 5.006, 9.987], [9.959, 5.845, 7.606], [2.048, 3.235, 6.464], [9.688, 8.931, 11.712], [10.395, 0.1, 8.001], [7.049, 7.129, 9.313], [1.39, 3.783, 8.991], [3.802, 5.15, 5.832], [4.225, 9.852, 9.643], [7.809, 0.205, 11.26], [8.996, 0.065, 7.138], [6.655, 9.786, 13.539], [3.62, 5.83, 10.901], [0.916, 9.347, 7.74], [10.358, 5.054, 12.859], [5.793, 2.61, 9.626], [6.314, 8.556, 11.311], [6.688, 1.162, 6.252], [2.162, 6.04, 10.236], [2.917, 7.122, 7.348], [6.678, 5.868, 11.551], [4.514, 3.086, 20.532], [9.195, 7.442, 21.024], [10.105, 2.455, 19.561], [7.001, 0.431, 24.939], [8.613, 0.661, 16.195], [7.737, 2.454, 16.622], [8.931, 6.208, 23.299], [0.571, 5.98, 19.798], [6.042, 7.625, 16.268], [10.195, 4.167, 22.557], [2.438, 4.692, 18.178], [10.504, 0.416, 19.008], [2.314, 7.092, 19.686], [7.171, 2.139, 20.309], [9.529, 6.132, 15.537], [0.482, 4.197, 18.614], [0.462, 2.503, 21.528], [5.529, 6.008, 23.808], [6.363, 6.338, 21.984], [5.857, 2.477, 21.972], [5.806, 0.362, 18.767], [3.842, 9.599, 23.767], [4.262, 3.946, 18.694], [10.572, 6.126, 21.96], [7.868, 7.786, 22.592], [1.69, 3.678, 20.354], [9.335, 10.21, 14.395], [7.516, 8.952, 18.659], [6.914, 5.009, 24.782], [7.147, 9.814, 15.988], [0.634, 7.709, 23.062], [5.761, 10.05, 23.748], [5.43, 7.282, 20.414], [6.705, 8.716, 21.086], [7.675, 2.874, 22.849], [1.916, 10.174, 18.279], [1.251, 0.765, 20.653], [3.721, 7.78, 21.37], [2.253, 2.671, 22.683], [6.69, 6.538, 19.003], [3.006, 0.743, 22.511], [6.327, 8.078, 23.919], [10.187, 8.638, 18.443], [7.297, 10.518, 20.122], [5.332, 2.542, 15.344], [6.647, 0.463, 22.131], [4.887, 4.295, 22.785], [0.18, 7.891, 15.509], [3.775, 6.739, 24.31], [3.168, 4.256, 21.709], [4.003, 0.399, 20.884], [3.747, 0.284, 18.935], [8.81, 9.465, 23.21], [10.154, 0.999, 22.654], [3.61, 2.13, 17.964], [9.166, 2.595, 24.888], [9.281, 10.173, 20.428], [2.102, 5.834, 22.276], [4.722, 1.485, 23.335], [8.737, 7.417, 18.987], [4.494, 8.564, 18.947], [8.443, 1.124, 23.769], [4.265, 10.364, 16.774], [10.53, 9.478, 21.954], [8.568, 4.25, 23.984], [10.454, 10.634, 16.816], [2.252, 7.407, 17.632], [7.588, 5.017, 15.54], [2.725, 7.866, 23.066], [1.72, 9.798, 22.815], [3.779, 1.626, 15.841], [2.624, 5.683, 16.404], [10.114, 8.506, 13.584], [3.954, 5.622, 20.062], [2.657, 0.106, 11.693], [8.359, 7.61, 14.368], [0.15, 6.561, 13.334], [7.953, 2.919, 18.626], [0.114, 4.331, 14.366], [0.894, 1.887, 14.447], [7.092, 3.216, 14.819], [1.277, 8.387, 20.615], [3.335, 0.609, 14.237], [5.845, 9.236, 17.484], [10.056, 1.13, 13.634], [3.179, 6.798, 14.905], [0.524, 5.512, 16.698], [6.771, 8.384, 14.645], [6.538, 5.79, 17.133], [8.691, 2.026, 14.426], [8.508, 6.723, 17.103], [6.262, 3.996, 18.23], [1.013, 8.883, 16.992], [8.509, 0.897, 18.329], [7.945, 3.702, 10.635], [0.239, 2.965, 16.846]]}, "run_times": ["melt and quench of 2 cells with the learned potential PET-MAD, 64 runs (168 atoms): 3,478 to 8,667 s each on 4 vCPUs (AMD EPYC).", "r²SCAN relaxation, 128 runs (168 atoms): 98 to 833 s each on 16 vCPUs (AMD EPYC, Intel Xeon).", "HSE06 single point, 4 runs (168 atoms): 520 to 907 s each on 16 vCPUs (AMD EPYC, Intel Xeon)."]}